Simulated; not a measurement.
{"fragment": "Si2Cl6", "formula": "Si2Cl6", "covered_by": "Br*, 12 in the cell, or 8.8 a nm²", "face": "C54-TiSi₂(111)", "about": "Part of a network of reactions for the thermal atomic layer deposition of TiSi2 on itself. The slab was cut from the crystal at rev-vdW-DF2's lattice (a = 4.805, b = 8.267, c = 8.541 Å), and is 6.9 Å thick, with its lowest 42% of atoms held and Si outermost. In rev-vdW-DF2 it had the lowest surface energy of 26 endings of 9 low-index faces that aren't polar, each in its smallest cell, at chemical potentials midway between those of the film's equilibria with its two neighbouring solids. In rev-vdW-DF2's tests of this slab with Cl, CO and an adatom, a finer k-mesh than the energies' moved an energy of adsorption by up to 0.01 eV (1.1%), a wider cell (where the site was the same) by 0.006 eV (0.5%), and more held layers by 0.04 eV (3.5%), where the percentages are of those energies' mean size. The film is taken to be this form of the crystal, though it may grow in another, or be amorphous.", "method": "Plane-wave PAW DFT in our DFT code. rev-vdW-DF2 made the structures and vibrations, from starts that learned potentials proposed, and r²SCAN+rVV10, optB88-vdW and RPBE are single points on those structures. optB88-vdW is close kin to rev-vdW-DF2, so their agreement shows little. RPBE has no dispersion, so it binds large fragments too weakly, to the slab and to each other. A star marks what is adsorbed. Energies are electronic, with no zero-point energy unless they say so. PET-MAD ran with D3 dispersion. The slab is Ti24Si48, with its lowest 30 atoms held, in a cell of 1.36 nm² by 30 Å, with a dipole correction. Its k-mesh is 2×2 shifted for structures and 3×3 for energies, which are extrapolated from a Gaussian smearing of 0.2 eV. Each energy had a search for lower electronic states. rev-vdW-DF2's also tested for a magnet, and the other methods have spin only where it found one. In a bond or a structure the slab's atoms are marked (s) and the layer's (l), and z is from the slab's highest atom under the layer alone. Atoms count as bonded within 1.22 times the sum of their covalent radii plus 0.1 Å, and hollows of different stacking aren't told apart. Wavenumbers are with the slab held still, so by the reduced mass the stretch of a bond to one of its atoms is too low, by up to about half where that atom is much the lighter. The layer is held still too, so the stretch of a heavy atom's bond to one of its light atoms can be several times too low. The layer's copies are spectators, and whatever the equation names is added to them. Every structure has that same count, which stay whole on the slab but are arranged anew, and its energy is taken against the layer alone, as its own search arranged it, which needn't be the lowest way. What is added can squeeze the spectators into the rest of a small cell, which can cost more than on a wide face at this coverage. Only a metal atom that is added, bare or in a complex, may bond to spectators, and not if one of its ligands is their like. Any other bond to one counts as another species, and so as another step. Whether such a layer would form, or last at a process's temperature, isn't tested here.", "the_layer_alone_in_rev-vdW-DF2": {"copies_by_their_bonds": {"Br to 1 Si and 1 Ti": 5, "Br to 1 Si": 4, "Br to 1 Si and 2 Ti": 2, "Br to 2 Si and 1 Ti": 1}, "it_rebuilds_the_face": "It moves atoms of the slab by up to about 1.8 Å."}, "known_errors": ["Against 9 binding energies of H, O and small molecules on Ru, Rh and Ir, derived from measurements, the mean absolute error was 0.33 eV (29% of the mean size) in rev-vdW-DF2, 0.49 (43%) in r²SCAN+rVV10, 0.33 (29%) in optB88-vdW and 0.29 (25%) in RPBE. In rev-vdW-DF2, all of them were too strong. RPBE's error is mostly that of NH₃ and two alkanes, which it binds too weakly or not at all. In rev-vdW-DF2, 7 differences between them of over 0.2 eV (0.61 on average) were 25% off, and 100% had the right sign. So rev-vdW-DF2 missed our pass mark (0.2 eV and 25%, with differences under 50% off and 85% right in sign). Trends between faces are barely tested. No measured case had a halogen, a precursor or a large ligand, or was on Mo or a compound.", "That check is of clean faces. Among spectators only two values were checked, water's binding among O on Ru and CO's barrier to burning among O on Rh (with 0.44 of a layer, against the measured 0.5), and the mean absolute error was 0.18 eV (20% of the mean size) in rev-vdW-DF2, 0.33 (37%) in r²SCAN+rVV10, 0.18 (21%) in optB88-vdW and 0.27 (30%) in RPBE. These are too few for a pass.", "A lower arrangement may exist. A fragment that is no step's reactant has seldom had such a start.", "Of 161 random states and tops on covered faces, a search twice as long from another seed found one lower by over 0.1 eV for 29 (18%), by 1.12 eV at most, and only a higher one for 25. It found one for 1 of the 2 that had none.", "In 14 random cases with no spin in the narrower cells, VASP's r²SCAN+rVV10 gave the saddles' heights over their two ends within 0.008 eV of this program's on average (1.0% of their mean size), and 0.04 eV at worst."], "search": "The learned potential PET-MAD relaxed 112 starts, and then 128 changes to the lowest. The starts brought the free molecule down onto the layer or into a hole in it, or took its poses from the clean face, so a lower form may lie behind a barrier. Some were set aside, as one of the slab's atoms left its site (21 starts); two spectators came within bonding distance (2 starts). Another learned potential relaxed the lowest again. DFT relaxed 3 of the proposed structures.", "reaction": "Si2Cl6(g) → Si2Cl6*", "its_energy_eV": {"covered": {"rev-vdW-DF2": -0.37, "r²SCAN+rVV10": -0.41, "optB88-vdW": -0.54, "RPBE": 0.33, "range": "0.87 eV, 211% of their mean size (0.17 eV without RPBE)", "signs": "differ, but only by RPBE's"}, "clean": {"rev-vdW-DF2": -0.49, "r²SCAN+rVV10": -0.5, "optB88-vdW": -0.65, "RPBE": 0.38}}, "rise_from_the_clean_face_eV": {"rev-vdW-DF2": 0.13, "r²SCAN+rVV10": 0.09, "optB88-vdW": 0.11, "RPBE": -0.05, "range": "0.18 eV, of values near zero (0.04 eV without RPBE)", "signs": "differ, but only by RPBE's"}, "in_rev-vdW-DF2": {"bonded": "it lies clear of the slab", "bonded_on_the_clean_face": "no bond to the slab", "bonds_to_the_slab_Å": "none, and the nearest contact is 4.88 Å", "own_bonds_Å": {"Cl1–Si2": 2.05, "Si2–Cl3": 2.05, "Si2–Cl4": 2.05, "Si2–Si5": 2.37, "Si5–Cl6": 2.05, "Si5–Cl7": 2.05, "Si5–Cl8": 2.05}, "bader_charge_e": -0.01, "bader_charges_e": {"Cl1": -0.72, "Si2": 2.15, "Cl3": -0.72, "Cl4": -0.72, "Si5": 2.15, "Cl6": -0.72, "Cl7": -0.72, "Cl8": -0.72}, "work_function_eV": {"the_layer_alone": 5.25, "with_it": 5.24}, "wavenumbers_cm-1": "5 11 13 22 28 31 38 80 82 114 116 130 165 167 197 199 228 327 434 562 563 571 579 584", "to_the_nearest_spectators_Å": ["Cl3–Br(l) 3.68", "Cl1–Br(l) 3.70", "Cl7–Br(l) 3.74"], "structure_Å": "Cl1 0.00 0.00 3.86; Si2 -1.42 0.75 5.13; Cl3 -3.13 1.19 4.09; Cl4 -1.85 -0.68 6.53; Si5 -0.61 2.70 6.20; Cl6 -0.72 2.46 8.23; Cl7 1.35 3.03 5.68; Cl8 -1.73 4.32 5.66; Br(l) -1.89 0.81 0.65; Br(l) -0.56 -2.14 0.88; Br(l) -0.13 3.58 2.29"}, "doubts": ["Some of these results are doubtful; see the notes after them."], "notes_on_the_results": {"doubts": ["Si2Cl6*, with the layer, moves an atom of the slab by about 2.06 Å, so it doesn't simply lie on the face as that was cut.", "The layer itself may not last. In rev-vdW-DF2 a structure of it in which one of the slab's atoms left its site lay 0.65 eV lower, and was set aside."]}, "run_times": ["a search for a fragment's layers with the learned potential PET-MAD (96 atoms): 2,700 s on 16 vCPUs (AMD EPYC).", "anneals by molecular dynamics, and relaxations with a learned potential, and not DFT (84 atoms): 110 s on one shared H100.", "relaxations with a learned potential, and not DFT, 2 runs (84 to 92 atoms): 1 to 3 s each on one shared H100.", "rev-vdW-DF2 relaxation of a slab in our DFT code, 8 runs (84 to 92 atoms): 79 to 306 s each on 16 vCPUs (AMD EPYC).", "rev-vdW-DF2 single point on a slab in our DFT code, with a search for lower electronic states, 6 runs (84 to 92 atoms): 22 to 366 s each on 16 vCPUs (AMD EPYC, Intel Xeon).", "a search for a fragment's poses with the learned potential PET-MAD (80 atoms): 564 s on 16 vCPUs (AMD EPYC).", "a search for a fragment's poses among spectators with the learned potential PET-MAD (92 atoms): 612 s on 16 vCPUs (AMD EPYC).", "r²SCAN+rVV10 single point on a slab in our DFT code, with a search for lower electronic states, 3 runs (84 to 92 atoms): 119 to 191 s each on 16 vCPUs (AMD EPYC).", "optB88-vdW single point on a slab in our DFT code, with a search for lower electronic states, 3 runs (84 to 92 atoms): 43 to 65 s each on 16 vCPUs (AMD EPYC, Intel Xeon).", "RPBE single point on a slab in our DFT code, with a search for lower electronic states, 3 runs (84 to 92 atoms): 52 to 116 s each on 16 vCPUs (AMD EPYC, Intel Xeon).", "rev-vdW-DF2 force constants of an adsorbate by finite differences in our DFT code, 2 runs (92 atoms): 446 to 1,092 s each on 16 vCPUs (AMD EPYC, Intel Xeon)."]}